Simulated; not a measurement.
{"formula": "SrS2", "space_group": "I4/mcm", "property": "infrared spectrum", "method": {"name": "r²SCAN, from the harmonic vibrations at Γ and the Born charges", "program": "our DFT code", "known_error": "In our tests of r²SCAN on 200 measured infrared and Raman lines of 41 crystals, half of the frequencies were within 1.6% and nine in ten within 7%, soft ones worst, but no intensity was compared with a measurement."}, "notes": ["The lines are at their harmonic, transverse frequencies. Stability away from Γ wasn't calculated. Intensities are areas, averaged over directions and for a mole of the formula as it's written. A relative one has the largest as 100, and is null where symmetry forbids the line. Brackets give the direction of the field that is absorbed. Only the main shares of the kinetic energy are given. A line with no motion named may still stretch bonds.", "The remaining notes are on the crystal's structure and ground state.", "The measured crystal that matches it was made under high pressure, and may be only metastable at normal pressure.", "The gap in r²SCAN is typically 20 to 30% too narrow, by our tests."], "caution": "Some of these results are doubtful; see the notes after them.", "values": {"infrared_active_lines": 3, "strongest_line_cm-1": 160, "its_intensity_km_per_mol": 181, "total_intensity_km_per_mol": 517, "highest_polar_longitudinal_frequency_cm-1": 236, "lines": [{"frequency_cm-1": 87, "symmetry": "A2g", "relative_intensity": null, "raman_active": false, "kinetic_energy": "S 53%, Sr 47%"}, {"frequency_cm-1": 96, "symmetry": "Eg", "relative_intensity": null, "raman_active": true, "kinetic_energy": "Sr 86%"}, {"frequency_cm-1": 144, "symmetry": "Eu (⊥ c)", "relative_intensity": 88, "raman_active": false, "kinetic_energy": "S 70%, Sr 30%", "motion": "shifts S₂ groups"}, {"frequency_cm-1": 157, "symmetry": "B1u", "relative_intensity": null, "raman_active": false, "kinetic_energy": "S 100%", "motion": "shifts S₂ groups"}, {"frequency_cm-1": 160, "symmetry": "A2u (∥ c)", "relative_intensity": 100, "raman_active": false, "kinetic_energy": "S 58%, Sr 42%", "motion": "shifts S₂ groups"}, {"frequency_cm-1": 182, "symmetry": "A2g", "relative_intensity": null, "raman_active": false, "kinetic_energy": "Sr 53%, S 47%"}, {"frequency_cm-1": 198, "symmetry": "Eu (⊥ c)", "relative_intensity": 97, "raman_active": false, "kinetic_energy": "S 88%", "motion": "shifts S₂ groups"}, {"frequency_cm-1": 210, "symmetry": "Eg", "relative_intensity": null, "raman_active": true, "kinetic_energy": "S 86%", "motion": "turns S₂ groups"}, {"frequency_cm-1": 252, "symmetry": "B1g", "relative_intensity": null, "raman_active": true, "kinetic_energy": "S 100%", "motion": "turns S₂ groups"}, {"frequency_cm-1": 473, "symmetry": "A1g", "relative_intensity": null, "raman_active": true, "kinetic_energy": "S 100%", "motion": "stretches S–S"}, {"frequency_cm-1": 485, "symmetry": "B2g", "relative_intensity": null, "raman_active": true, "kinetic_energy": "S 100%", "motion": "stretches S–S"}]}, "structure": {"cell": {"a": 6.128, "c": 7.683}, "sites": [["Sr", "4a", 0, 0, 0.25], ["S", "8h", 0.1218, 0.6218, 0]], "relaxed_in": "r²SCAN", "starting_structure": "a measured one from the Crystallography Open Database"}, "ground_state": {"method": "r²SCAN", "program": "our DFT code", "energy_above_hull_meV_per_atom": 22, "magnetic_order": "none"}, "notes_on_the_results": {"notes": ["By symmetry, the optical modes are A1g + B1g + B2g + 2Eg, seen in Raman spectra alone; A2u + 2Eu, seen in infrared spectra alone; and 2A2g + B1u, seen in neither.", "The second strongest line, at 198 cm⁻¹, is 97% as strong as the strongest, so a small error could make them change places.", "The Born charges, as means over directions and each element's atoms, are 2.50 for Sr and −1.25 for S.", "The remaining notes are on the crystal's structure and ground state.", "Only estimates put some other structures of this formula higher, so one may still be lower. They rest partly on a stored DFT result in ABINIT's r²SCAN, shifted by a fit to the scale of our DFT code's r²SCAN, and partly on a structure that a learned potential relaxed, and DFT didn't."]}, "run_times": {"this_property": ["Our DFT code, r²SCAN DFPT Γ-point phonons, permittivity and Born charges with their ground state (6 atoms, 5×5×5 k-mesh, 5×5×5 k-mesh for the density and further k-points of its own for the field's response): 10 s on 16 vCPUs (AMD EPYC)."]}}